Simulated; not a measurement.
{"formula": "RhBiP", "space_group": "P2_1/c", "property": "optical response and colour of a metal", "method": {"name": "r²SCAN", "program": "dft", "known_error": "In our tests on 21 metals, its reflectance near 633 nm missed the measured one by 4 percentage points in the median, but by 19 to 28 in copper, TiN and AuAl₂, and in an earlier test by 38 in VN."}, "notes": ["The spectrum is that of independent particles, without local fields or spin–orbit coupling. The free electrons' damping isn't calculated, but taken as 0.1 eV. The transitions between bands are smeared by 0.1 eV, and their lifetimes, which would smooth peaks and dips, are left out.", "A reflectance is a flat surface's at normal incidence, and the colour is that of its mirror reflection in daylight. They and ε are means over polarisations. The film is free-standing and has that mean ε, and the sunlight is AM1.5G. The sphere is far smaller than the wavelength, and a value for a range is a mean over photon energy."], "caution": "The crystal's structure or ground state is in some doubt; see the notes after the results.", "structure": {"cell": {"a": 6.404, "b": 6.317, "c": 6.385, "beta": 113.6}, "sites": [["Rh", "4e", 0.1954, 0.0237, 0.2012], ["Bi", "4e", 0.3431, 0.6247, 0.145], ["P", "4e", 0.1441, 0.1407, 0.8348]], "relaxed_in": "r²SCAN", "starting_structure": "a calculated one from the Open Quantum Materials Database"}, "values": {"unscreened_plasma_energy_of_free_electrons_eV": null, "polarisation_of_plasmon_and_onset": "none, as they are those of the mean ε", "lowest_plasmon_eV": null, "interband_onset_eV": null, "reflectance_percent": {"450 nm": 55, "550 nm": 54, "633 nm": 52, "650 nm": 51}, "permittivity_at_633_nm": {"ε1": 19, "ε2": 23}, "interband_ε2": {"0.5 eV": 23, "0.75 eV": 20, "1 eV": 20, "1.25 eV": 23, "1.5 eV": 23, "2 eV": 23, "3 eV": 26, "5 eV": 10}, "colour_CIELAB": {"L*": 78, "a*": -1, "b*": -1, "C*": 2}, "sunlight_absorbed_by_an_opaque_piece_percent": 47, "daylight_through_a_10_nm_film_percent": 15, "width_of_hyperbolic_range_eV": 0.0, "absorption_of_a_small_sphere_in_water_um2_per_um3": {"400 to 700 nm": 7.6, "700 to 1350 nm": 2.7}, "mean_interband_ε2_from_800_to_2500_nm": 22}, "ground_state": {"method": "r²SCAN", "program": "dft", "energy_above_hull_meV_per_atom": 60, "magnetic_order": "none"}, "notes_on_the_results": {"notes": ["In this method it is a semimetal, whose few free carriers depend on how the Fermi level is smeared. Their plasma energy comes out about 0.8 eV (0.9 along b, 0.8 at 31° from a and 0.7 at 55° from c), which is too rough to count as a value, and the plasmon gets none either.", "Up to 8 eV, the mean ε₂ of the transitions between bands has a local peak of 28 at 2.4 eV. It is already over 1 at 0.3 eV, the lowest energy that is looked at, so no onset is given.", "The absorption of a small sphere of it in water has no strong, clear peak between 0.5 and 5 eV, but rises to 54 μm² per μm³ by 5 eV. The sphere's plasmon needs ε₁ near −3.5 and a small ε₂.", "From 3.07 eV to 3.42 eV, ε₁ is negative for one polarisation and positive for another. But to count as hyperbolic it has to be larger in size than ε₂ in both, and no such range is 0.05 eV wide. Within that stretch it comes nearest at 3.26 eV, where ε is −1.5 + 21i at 41° from a and 1.8 + 26i at 17° from c.", "The remaining notes are on the crystal's structure and ground state.", "The ground state's bands, in r²SCAN, touch or overlap only slightly, and that functional can close a real gap."]}, "run_times": {"this_property": ["r²SCAN single point with independent-particle optics (12 atoms, 240 k-points, 120-point k-mesh for the optics, 163 bands, k·p interpolation between the k-points): 29 s on 16 vCPUs (AMD EPYC)."]}}